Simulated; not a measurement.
{"formula": "Ti3V2Ge3", "space_group": "P6_3/mcm", "property": "magnetic ground state among collinear orders", "method": {"name": "r²SCAN", "program": "dft", "known_error": "On metals of V to Ni other than oxides and halides in our tests, it told rightly whether a magnet has a net moment or is an antiferromagnet in 82 of 96, made strong magnets' net moments 14% too large on average, and gave moments to 13 of 22 that have no magnetic order. Its competing phases and elements may have used any of our builds. Put on one zero, their energies agreed within 0.13 meV per atom in nine of ten, but about one magnetic run in fifty ended in another state."}, "notes": ["The moments are spins alone, and a site's is that within a sphere whose radius is about 0.4 of its atom's shortest bond.", "Plain r²SCAN's moments in the antiferromagnetic metals that we tested were about right where the measured ones are large, but 1 to 2 μB too high where those are about 2 μB or less. Plain r²SCAN also gives moments, small or large, to many metals that have no magnetic order."], "caution": "Some of these results are doubtful; see the notes after them.", "values": {"magnetic_order": "antiferromagnetic", "kind_of_order_is_decided_in_this_method": true, "net_moment_μB_per_formula_unit": 0.0, "site_moments_μB": {"V": [1.1, -1.1]}, "list_of_orders": [{"order": "the ground state's order (spins opposed in all of the V–V pairs at 2.51 Å and none at 4.29 Å)", "energy_meV_per_magnetic_atom": -44}, {"order": "spins opposed in all of the V–V pairs at 2.51 Å and 1/3 at 4.29 Å (0.8 μB on V)", "energy_meV_per_magnetic_atom": -14.0}, {"order": "spins opposed in all of the V–V pairs at 2.51 Å and 2/3 at 4.29 Å (0.4 μB on V)", "energy_meV_per_magnetic_atom": -1.9}, {"order": "no moments", "energy_meV_per_magnetic_atom": 0}]}, "structure": {"cell": {"a": 7.443, "c": 5.051}, "sites": [["Ti", "6g", 0.2483, 0, 0.25], ["V", "4d", "1/3", "2/3", 0], ["Ge", "6g", 0.6072, 0, 0.25]], "relaxed_in": "r²SCAN", "starting_structure": "a calculated one from the Alexandria database"}, "ground_state": {"method": "r²SCAN", "program": "dft", "energy_above_hull_meV_per_atom": 0}, "notes_on_the_results": {"notes": ["By their coarse meshes of k-points, the list's energies can be several meV off.", "Spins are opposed in all of the V–V pairs at 2.53 Å. The spins form alternating (001) layers, 2.5 Å apart. Only some starts reach its moments, and DFT often gives such a metal moments that the real one lacks, so this one's may not be real.", "This is the lowest state found from 16 collinear starts. The list's distances and energies, per V, are from rougher runs with fewer k-points, on the structure relaxed from parallel spins. With the two compared states relaxed and with the full k-points, this state lies 51 meV per V below the state without moments."]}}